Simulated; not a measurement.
{"formula": "La3Mg3AuTl2", "space_group": "P-62m", "property": "plasma frequency and Fermi velocity", "method": {"name": "r²SCAN", "program": "The DFT code and BoltzTraP2 26.3.1", "known_error": "In our tests on 28 metals, its plasma frequencies missed the measured ones by 13% in the median and were mostly too high, most of all in the magnets Fe and FeSn, at 1.7 and 2.6 times the measured."}, "notes": ["BoltzTraP2 interpolated the bands from 209 irreducible k-points. The sums over the Fermi surface are at 300 K, without spin–orbit coupling. The plasma frequency is Drude's, unscreened. All electrons are taken to have one mean free path λ, which isn't calculated. Correlations that make electrons heavier are left out."], "values": {"plasma_frequency_eV": 2.41, "rms_fermi_velocity_1e5_m_per_s": 2.49, "resistivity_times_mean_free_path_1e-16_ohm_m2": 25.4, "lowest_plasma_frequency_eV": 1.76, "highest_plasma_frequency_eV": 3.35, "resistivity_times_mean_free_path_along_best_axis_1e-16_ohm_m2": 15.2, "resistivity_times_mean_free_path_along_worst_axis_1e-16_ohm_m2": 38.2}, "structure": {"cell": {"a": 7.804, "c": 4.715}, "sites": [["La", "3f", 0.407, 0, 0], ["Mg", "3g", 0.7698, 0, 0.5], ["Au", "1a", 0, 0, 0], ["Tl", "2d", "1/3", "2/3", 0.5]], "relaxed_in": "r²SCAN", "starting_structure": "a calculated one from the Open Quantum Materials Database"}, "ground_state": {"method": "r²SCAN", "program": "dft", "energy_above_hull_meV_per_atom": 5, "magnetic_order": "none"}, "notes_on_the_results": {"notes": ["The plasma frequency is 1.76 eV in the ab plane and 3.35 along c, with a root mean square of 2.41. On their own k-mesh, these sums have 0.99 states per eV and atom at the Fermi level.", "The resistivity times λ is 38.2 × 10⁻¹⁶ Ω m² in the ab plane and 15.2 along c, with a harmonic mean of 25.4."]}, "run_times": {"this_property": ["r²SCAN single point with band energies (9 atoms, 225 k-points, bands at 42 k-points): 30 s on 4 vCPUs (Intel Xeon).", "r²SCAN single point with band energies, 4 runs (9 atoms, 225 k-points): from 14 s (bands at 96 k-points) to 41 s (bands at 320 k-points) on 16 vCPUs (Intel Xeon), summing to 1.8 min.", "BoltzTraP2, band interpolation and Boltzmann transport, 3 runs (9 atoms): from 2 s (7 bands, 96 irreducible k-points) to 4 s (7 bands, 209 irreducible k-points) on 4 vCPUs (AMD EPYC), summing to 9 s.", "Together these used 31 vCPU-minutes."]}}